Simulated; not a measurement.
{"formula": "Cr6GaAl", "space_group": "Pm-3", "property": "Bader charges", "method": {"name": "r²SCAN, with Bader's analysis of the density", "program": "our DFT code", "known_error": "In our tests on over 100 crystals, our DFT code's and VASP's mean charges of an element differed by 0.01 e in the median, and by about 0.3 e at most, in perchlorates, where our DFT code's match a calculation with all the electrons."}, "notes": ["A Bader charge is not an oxidation state: in a salt it's usually smaller, and in an alloy it also counts how the atoms share the space.", "Our own script averages the atoms' charges, and gives any maximum of the density on a bond between two like atoms of a non-metal or metalloid to those atoms.", "Electrons between the atoms, as in an electride, count as an atom's unless the density has a maximum there.", "The remaining notes are on the crystal's structure and ground state.", "r²SCAN puts the magnetic metals Cr, Fe and Co too low in energy beside many of their compounds, so one that has been made can seem unstable, most of all where that element is among its competing phases.", "r²SCAN can give a metal moments that are too large, or that the real one lacks, and can choose the wrong order.", "r²SCAN's large moments on Cr made several metals' volumes over 5% too large in our tests."], "caution": "The crystal's structure or ground state is in some doubt; see the notes after the results.", "structure": {"cell": {"a": 4.869}, "sites": [["Cr", "6f", 0.2503, 0, 0.5], ["Ga", "1a", 0, 0, 0], ["Al", "1b", 0.5, 0.5, 0.5]], "relaxed_in": "r²SCAN", "starting_structure": "a guess, made by putting other elements into another crystal's structure, and relaxing or resizing it with learned potentials"}, "values": {"mean_charges_e": {"Cr": 0.1, "Ga": -0.79, "Al": 0.16}, "mean_basin_volumes_Å3": {"Cr": 14.1, "Ga": 17.4, "Al": 13.7}}, "ground_state": {"method": "r²SCAN", "program": "our DFT code", "energy_above_hull_meV_per_atom": 106, "magnetic_order": "antiferromagnetic"}, "notes_on_the_results": {"notes": ["The remaining notes are on the crystal's structure and ground state.", "In its magnetic order, a distortion strains the crystal by up to 0.4% and shifts atoms by up to 0.09 Å, which is averaged out in the structure that is given."]}, "run_times": {"this_property": ["Our DFT code, r²SCAN single point with Bader charges (8 atoms, 686 k-points, spin-polarised): 43 s on 16 vCPUs (AMD EPYC)."]}}